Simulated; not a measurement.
{"fragment": "Pt(CH3)2(CO)", "formula": "PtC3H6O", "face": "Pt(111)", "about": "Part of a network of reactions for the thermal atomic layer deposition of Pt on itself. The slab was cut from the crystal at rev-vdW-DF2's lattice (a = 3.954 Å), and is 6.8 Å thick, with its lowest 50% of atoms held. In rev-vdW-DF2's tests of this slab with Cl, CO and an adatom, a finer k-mesh than the energies' moved an energy of adsorption by up to 0.02 eV (1.5%), a wider cell (where the site was the same) by 0.03 eV (1.7%), and more held layers by 0.04 eV (2.7%), where the percentages are of those energies' mean size.", "method": "Plane-wave PAW DFT. rev-vdW-DF2 made the structures and vibrations, from starts that learned potentials proposed, and r²SCAN+rVV10, optB88-vdW and RPBE are single points on those structures. optB88-vdW is close kin to rev-vdW-DF2, so their agreement shows little, and RPBE has no dispersion, so it binds large fragments too weakly. A star marks what is adsorbed. Each fragment is alone in its cell on a clean face, where a film that grows is crowded and rough. Energies are electronic, with no zero-point energy unless they say so. The slab is Pt76, with its lowest 38 atoms held, in a cell of 1.29 nm² by 25 Å, with a dipole correction. Its k-mesh is 2×2 shifted for structures and 3×3 shifted for energies, which are extrapolated from a Gaussian smearing of 0.2 eV. Each energy had a search for lower electronic states. rev-vdW-DF2's also tested for a magnet, and the other methods have spin only where it found one. Free molecules and solids were relaxed in rev-vdW-DF2 too, in cells and meshes of their own, and each method has one cutoff for them and the slab. Atoms count as bonded within 1.22 times the sum of their covalent radii plus 0.1 Å, and hollows of different stacking aren't told apart. Wavenumbers are with the slab held still, so by the reduced mass the stretch of a bond to one of its atoms is too low, by up to about half where that atom is much the lighter.", "search": "The learned potential PET-MAD relaxed 112 starts, which were made by docking it at random sites. It then tried 96 changes to the lowest. Another learned potential relaxed 144 more starts. DFT relaxed 5 of the proposed structures.", "known_errors": ["Against 9 binding energies of H, O and small molecules on Ru, Rh and Ir, derived from measurements, the mean absolute error was 0.33 eV (29% of the mean size) in rev-vdW-DF2, 0.49 (43%) in r²SCAN+rVV10, 0.33 (29%) in optB88-vdW and 0.29 (25%) in RPBE. In rev-vdW-DF2, all of them were too strong. RPBE's error is mostly that of NH₃ and two alkanes, which it binds too weakly or not at all. In rev-vdW-DF2, 7 differences between them of over 0.2 eV (0.61 on average) were 25% off, and 100% had the right sign. So rev-vdW-DF2 missed our pass mark (0.2 eV and 25%, with differences under 50% off and 85% right in sign). Trends between faces are barely tested. No measured case had a halogen, a precursor or a large ligand, or was on Mo or a compound.", "In all 26 whole reactions that were checked against tabulated enthalpies (of metal halides, carbonyls and RuO₄), all four methods put the way from the gaseous precursor to the film too far uphill, by a mean 1.6 to 1.9 eV a molecule (47% to 57% of the mean size). Their spread doesn't show this error, and how it's shared among the steps is unknown.", "A random 75 early fragments were searched again, about three times as hard and from another seed. In rev-vdW-DF2 that found a state over 0.1 eV lower (3% of a mean formation energy) in 6 of them, by at most 0.8 eV. The larger ones among them had had about 50 to 65 starts on PET-MAD, where later ones have 112."], "first_starts_that_became_something_else_on_PET-MAD": {"Pt(CH3)(CO)* + CH3*": 12, "Pt(CH3)2* + CO*": 9}, "formation_energy_eV": {"reaction": "Pt(solid) + 3 CH4(g) + H2O(g) → Pt(CH3)2(CO)* + 4 H2(g)", "rev-vdW-DF2": 2.41, "r²SCAN+rVV10": 2.47, "optB88-vdW": 2.29, "RPBE": 3.4, "range": "1.11 eV, 42% of their mean size (0.18 eV without RPBE)", "signs": "agree"}, "in_rev-vdW-DF2": {"bonded": "Pt to 3 Pt; C to 1 Pt", "bonds_to_the_slab_Å": {"Pt1–Pt(s)": [2.63, 2.75, 2.81], "C10–Pt(s)": [1.97]}, "own_bonds_Å": {"Pt1–C2": 2.08, "Pt1–C6": 2.05, "Pt1–C10": 2.03, "C10–O11": 1.18}, "bader_charge_e": 0.13, "bader_charges_e": {"Pt1": 0.3, "C2": -0.09, "C6": -0.13, "C10": 0.94, "O11": -1.06}, "work_function_eV": {"clean": 5.95, "with_it": 5.51}, "d_band_centre_of_the_bonded_atoms_when_clean_eV": -2.18, "largest_move_of_a_slab_atom_Å": 0.2, "wavenumbers_cm-1": "45 52 56 71 80 96 104 128 164 232 235 401 431 472 511 532 707 773 792 821 1161 1191 1367 1386 1397 1405 1846 2918 2938 3012 3038 3055 3058", "poses_and_their_eV_above_it_on_the_structures_mesh": [["Pt to 3 Pt; C to 1 Pt", 0.0], ["Pt to 3 Pt; C to 1 Pt", 0.05], ["Pt to 3 Pt", 0.28]], "structure_Å": "Pt1 0.00 0.00 2.19; C2 1.02 1.22 3.53; H3 2.01 0.79 3.72; H4 0.44 1.29 4.46; H5 1.11 2.21 3.05; C6 0.52 -1.51 3.48; H7 1.47 -1.91 3.10; H8 0.64 -1.17 4.51; H9 -0.27 -2.27 3.39; C10 -1.52 1.34 2.13; O11 -2.18 1.74 3.02; Pt(s) -0.97 -1.41 0.03; Pt(s) -1.31 1.47 0.18; Pt(s) 1.40 0.30 -0.02"}, "run_times": ["a search for a fragment's poses with the learned potential PET-MAD (87 atoms): 893 s on 16 vCPUs (Intel Xeon).", "relaxations with a learned potential, and not DFT (87 atoms): 33 s on one shared H100.", "rev-vdW-DF2 relaxation of a slab, 6 runs (76 to 87 atoms): 85 to 656 s each on 16 vCPUs (AMD EPYC, Intel Xeon).", "rev-vdW-DF2 single point on a slab, with a search for lower electronic states, 3 runs (76 to 87 atoms): 26 to 612 s each on 16 vCPUs (AMD EPYC).", "r²SCAN+rVV10 single point on a slab, with a search for lower electronic states, 2 runs (76 to 87 atoms): 201 to 393 s each on 16 vCPUs (AMD EPYC, Intel Xeon).", "optB88-vdW single point on a slab, with a search for lower electronic states, 2 runs (76 to 87 atoms): 106 to 137 s each on 16 vCPUs (AMD EPYC).", "RPBE single point on a slab, with a search for lower electronic states, 2 runs (76 to 87 atoms): 66 to 88 s each on 16 vCPUs (AMD EPYC, Intel Xeon).", "rev-vdW-DF2 force constants of an adsorbate by finite differences in the DFT code, 2 runs (87 atoms): 1,408 to 1,939 s each on 16 vCPUs (Intel Xeon)."]}